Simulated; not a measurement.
{"formula": "Fe3PtAl4", "space_group": "P4/mmm", "property": "relaxed structure and formation energy", "method": {"name": "r²SCAN", "program": "dft", "known_error": "On magnetic metals in our tests, it missed measured formation enthalpies by 0.08 eV per atom and volumes by 2% on average. Its competing phases and elements may have used any of our builds. Put on one zero, their energies agreed within 0.13 meV per atom in nine of ten, but about one magnetic run in fifty ended in another state."}, "notes": ["A learned potential took the relaxation's first steps, and DFT finished it. No distortion of lower symmetry was looked for, except any that an order of spins or orbitals brings, so the crystal may be unstable against one.", "The values with spin–orbit coupling rest on a further run, with no atom moved and the spins started along c. All the others leave it out.", "The hull is built from a list of measured and predicted phases of these elements, in the same method. Most of those were relaxed by a learned potential and then loosely by DFT, which in a few left the potential's cell as it was.", "In our tests the cohesive energies of 22 transition metals missed by 0.4 eV per atom on average, and a compound carries its elements' errors in proportion.", "The states at the Fermi level are averaged over about 0.1 eV.", "A label such as Fe1 counts that element's sites, in the structure's order.", "The formation energy is relative to ferromagnetic bcc Fe, fcc Pt and fcc Al.", "Our list of phases has no other structure of this formula, so none was compared.", "r²SCAN puts the magnetic metals Cr, Fe and Co too low in energy beside many of their compounds, so one that has been made can seem unstable, most of all where that element is among its competing phases. In our tests, the formation energies of CoSb, Co₂P, Zr₂Co, HfCo₂, FeGe, FeSi and Cr₃Si lay about 0.1 to 0.2 eV per atom above measured ones, but those of Pt's alloys with Cr or Fe (CrPt₃, FePt, FePt₃ and Fe₃Pt) lay about as far below.", "r²SCAN can give a metal moments that are too large, or that the real one lacks, and can choose the wrong order."], "structure": {"cell": {"a": 4.214, "c": 5.766}, "sites": [["Fe", "1a", 0, 0, 0], ["Fe", "1b", 0, 0, 0.5], ["Fe", "1c", 0.5, 0.5, 0], ["Pt", "1d", 0.5, 0.5, 0.5], ["Al", "4i", 0, 0.5, 0.2368]], "relaxed_in": "r²SCAN", "before_relaxation": {"source": "a calculated one from the Alexandria database", "space_group": "P4/mmm", "cell": {"a": 4.123, "c": 5.855}, "sites": [["Fe", "1a", 0, 0, 0], ["Fe", "1b", 0, 0, 0.5], ["Fe", "1c", 0.5, 0.5, 0], ["Pt", "1d", 0.5, 0.5, 0.5], ["Al", "4i", 0, 0.5, 0.2353]]}}, "values": {"formation_energy_eV_per_atom": -0.434, "energy_above_hull_meV_per_atom": 74, "cohesive_energy_eV_per_atom": 4.69, "band_gap_eV": 0.0, "states_at_fermi_level_per_eV_per_atom": 0.42, "unenhanced_sommerfeld_coefficient_mJ_per_K2_per_mol_of_atoms": 1.0, "density_g_per_cm3": 7.63, "volume_Å3_per_atom": 12.8, "magnetic_order": "ferrimagnetic", "kind_of_order_is_decided_in_this_method": true, "net_moment_μB_per_formula_unit": 2.67, "formation_energy_with_spin_orbit_eV_per_atom": -0.428, "band_gap_with_spin_orbit_eV": 0.0, "states_at_fermi_level_with_spin_orbit_per_eV_per_atom": 0.42, "dimensions_of_bonding": 3, "is_polar": false, "nearest_neighbours_Å": {"Fe–Al": 2.51, "Pt–Al": 2.6}, "neighbours": {"Fe1": "8 Al at 2.51 Å and 2 Fe at 2.88 Å", "Fe2": "8 Al at 2.60 Å, 2 Fe at 2.88 Å and 4 Pt at 2.98 Å", "Fe3": "8 Al at 2.51 Å and 2 Pt at 2.88 Å", "Pt": "8 Al at 2.60 Å and 6 Fe (2 at 2.88 and 4 at 2.98 Å)", "Al": "6 Fe (4 at 2.51 and 2 at 2.60 Å), 2 Pt at 2.60 Å and 6 Al (1 at 2.73, 4 at 2.98 and 1 at 3.04 Å)"}, "lowest_mixture_of_other_formulas": [{"formula": "Fe2Al", "space_group": "P-3m1", "share_of_atoms": 0.45, "formation_energy_eV_per_atom": -0.227, "structure_is_from": "Alexandria"}, {"formula": "PtAl2", "space_group": "Fm-3m", "share_of_atoms": 0.375, "formation_energy_eV_per_atom": -0.966, "structure_is_from": "the Materials Project"}, {"formula": "Fe3Al4", "space_group": "C2/m", "share_of_atoms": 0.175, "formation_energy_eV_per_atom": -0.251, "structure_is_by_analogy": true}], "energy_above_that_mixture_meV_per_atom": 74}, "notes_on_the_results": {"notes": ["The relaxed crystal is itself among the listed phases, one from Alexandria."]}, "run_times": {"relaxation_and_ground_state": ["The learned potential PET-OMat, first guess at the structure, which DFT may not use (8 atoms): 8 s on 4 vCPUs (AMD EPYC).", "r²SCAN single point, 6 runs (spin-polarised): from 19 s (8 atoms, 294 k-points, light settings) to 35 s (16 atoms, 144 k-points, light settings) on 4 vCPUs (AMD EPYC), summing to 2.5 min.", "r²SCAN relaxation, 5 runs (spin-polarised): from 10 s (8 atoms, 392 k-points, 6 steps) to 74 s (16 atoms, 210 k-points, 9 steps) on 16 vCPUs (AMD EPYC), summing to 3.4 min.", "r²SCAN single point, 15 runs: from 6 s (8 atoms, 294 k-points, light settings) to 95 s (16 atoms, 144 k-points, spin-polarised, light settings) on 4 vCPUs (AMD EPYC), summing to 6.4 min.", "r²SCAN single point, 2 runs (16 atoms, spin-polarised, light settings): 11 s (128 k-points) and 21 s (150 k-points) on 16 vCPUs (AMD EPYC).", "r²SCAN relaxation, with its SCF unconverged, 2 runs (spin-polarised, 3 steps): 70 s (8 atoms, 300 k-points) and 3.8 min (16 atoms, 200 k-points) on 16 vCPUs (AMD EPYC).", "r²SCAN relaxation, 2 runs (spin-polarised): 3.7 min (8 atoms, 300 k-points, 10 steps) and 12 min (16 atoms, 200 k-points, 8 steps) on 16 vCPUs (AMD EPYC).", "r²SCAN single point with band energies (8 atoms, 864 k-points, bands at 207 k-points, spin-polarised): 12 s on 16 vCPUs (AMD EPYC).", "r²SCAN single point with density of states (8 atoms, 245 k-points, 1,960-point k-mesh for the density of states, spin-polarised): 8 s on 16 vCPUs (AMD EPYC).", "r²SCAN+SOC single point with density of states (8 atoms, 245 k-points, 1,960-point k-mesh for the density of states): 19 s on 16 vCPUs (AMD EPYC).", "Together these used 7.2 vCPU-hours."]}}